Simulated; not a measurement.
{"formula": "Ge2OF5", "space_group": "C2/m", "property": "Seebeck coefficient against doping and temperature", "of": {"carriers": "electrons"}, "method": {"name": "Boltzmann equation at a constant relaxation time, on r²SCAN's bands with spin–orbit coupling", "program": "The DFT code and BoltzTraP2 26.3.1", "known_error": "In our only tests with gaps over 1 eV in r²SCAN, on three oxides and TiCoSb, whose gaps reach 2.2 eV, it fell short of all 14 measured coefficients, typically by a third."}, "notes": ["BoltzTraP2 interpolated the bands from 289 k-points that symmetry leaves distinct, and misses further points near the edges by about 1 meV.", "Each mass is that of one parabolic band with as many electrons and the same conductivity or Seebeck coefficient.", "The values without an axis are for grains of all orientations side by side. In so low a symmetry the axes are the conductivity's principal ones, which are found anew at each doping and temperature.", "While one sign of carrier conducts, the coefficient depends on how the relaxation time changes with energy, and not on its length. The second set of values has scattering in proportion to the density of states, which in doped crystals missed measurements by more, nearly always falling short, and sometimes had the wrong sign.", "The highest power factor is sought among the dopings of 10¹⁷ to 10²¹ per cm³ that give the coefficient the carriers' own sign, and leave the Fermi level within 0.5 eV of the gap.", "Doping only moves the Fermi level in the static crystal's bands, which is crude at 10²¹ per cm³. Phonon drag and polarons are left out, and whether the crystal can be so doped or so heated isn't calculated.", "The remaining notes are on the crystal's structure and ground state.", "The gap of a halide in r²SCAN is typically 25 to 35% too narrow, by our tests."], "caution": "Some of these results are doubtful; see the notes after them.", "structure": {"cell": {"a": 8.509, "b": 6.208, "c": 7.698, "beta": 116.32}, "sites": [["Ge", "2a", 0, 0, 0], ["Ge", "2c", 0, 0, 0.5], ["Ge", "4i", 0.4726, 0, 0.1728], ["O", "4g", 0, 0.3064, 0], ["F", "4i", 0.1076, 0, 0.2548], ["F", "4i", 0.2173, 0, 0.9933], ["F", "4i", 0.3032, 0, 0.6531], ["F", "8j", 0.0838, 0.2977, 0.7024]], "relaxed_in": "r²SCAN", "starting_structure": "a guess, made by putting other elements into another crystal's structure, and relaxing or resizing it with learned potentials"}, "values": {"net_doping_per_cm3": [1e+18, 1e+19, 1e+20, 1e+21], "seebeck_coefficient_microvolt_per_K": {"300 K": [-424, -232, -79, null], "600 K": [-515, -319, -140, null], "900 K": [-568, -371, -184, -52]}, "seebeck_coefficient_with_scattering_by_density_of_states_microvolt_per_K": {"300 K": [-374, -187, -51, null], "600 K": [-464, -269, -98, null], "900 K": [-514, -318, -134, -2]}, "seebeck_coefficient_by_axis_microvolt_per_K": {"best conducting": {"300 K": [-425, -233, -81, null], "600 K": [-517, -321, -143, null], "900 K": [-573, -376, -189, -62]}, "second": {"300 K": [-424, -232, -80, null], "600 K": [-515, -319, -141, null], "900 K": [-570, -373, -186, -62]}, "third": {"300 K": [-422, -230, -77, null], "600 K": [-510, -314, -134, null], "900 K": [-558, -361, -172, 1]}}, "conductivity_over_relaxation_time_1e18_per_ohm_m_s": {"300 K": [0.048, 0.48, 4.6, null], "600 K": [0.046, 0.46, 4.5, null], "900 K": [0.044, 0.44, 4.3, 31]}, "conductivity_over_relaxation_time_by_axis_1e18_per_ohm_m_s": {"best conducting": {"300 K": [0.06, 0.6, 5.8, null], "600 K": [0.059, 0.58, 5.7, null], "900 K": [0.057, 0.57, 5.5, 44]}, "second": {"300 K": [0.049, 0.49, 4.7, null], "600 K": [0.047, 0.47, 4.6, null], "900 K": [0.045, 0.45, 4.4, 34]}, "third": {"300 K": [0.036, 0.35, 3.3, null], "600 K": [0.034, 0.33, 3.1, null], "900 K": [0.031, 0.31, 2.9, 14]}}, "fermi_level_above_the_conduction_band_bottom_eV": {"300 K": [-0.06, 0.0, 0.13, null], "600 K": [-0.18, -0.06, 0.11, null], "900 K": [-0.32, -0.14, 0.08, 0.49]}, "conductivity_mass_in_electron_masses": {"300 K": [0.58, 0.59, 0.61, null], "600 K": [0.61, 0.61, 0.63, null], "900 K": [0.64, 0.64, 0.66, 0.92]}, "seebeck_mass_in_electron_masses": {"300 K": [0.58, 0.58, 0.59, null], "600 K": [0.59, 0.59, 0.6, null], "900 K": [0.6, 0.6, 0.6, 0.59]}, "highest_power_factor_over_relaxation_time_1e10_W_per_m_K2_s": {"300 K": 3.2, "600 K": 8.8, "900 K": 15}, "doping_at_that_power_factor_per_cm3": {"300 K": 4e+19, "600 K": 1e+20, "900 K": 2e+20}, "seebeck_coefficient_at_that_power_factor_microvolt_per_K": {"300 K": -131, "600 K": -135, "900 K": -144}, "gap_of_these_bands_eV": 4.24}, "ground_state": {"method": "r²SCAN", "program": "dft", "energy_above_hull_meV_per_atom": 0, "magnetic_order": "none"}, "notes_on_the_results": {"notes": ["The bands have a gap of 4.24 eV, against a gap of 4.25 eV without spin–orbit coupling.", "Within 0.3 eV of their bottom, the conduction bands have minima at the zone-boundary point k = (0, 0, 0.5) (one valley). Here k is in the reciprocal axes of the conventional cell. Valleys with a barrier of under 15 meV between them count as one.", "A null Seebeck coefficient at one doping is where the Fermi level would lie over 0.5 eV beyond the gap, which wasn't calculated."]}, "run_times": {"this_property": ["r²SCAN+SOC single point with band energies, 3 runs (16 atoms, 63 k-points): from 15 s (bands at 14 k-points) to 47 s (bands at 243 k-points) on 16 vCPUs (Intel Xeon), summing to 88 s.", "BoltzTraP2, band interpolation and Boltzmann transport (16 atoms, 4 bands, 289 irreducible k-points): 5 s on 4 vCPUs (AMD EPYC).", "BoltzTraP2, band interpolation and search for valleys (16 atoms, 4 bands, 289 irreducible k-points): 3 s on 4 vCPUs (AMD EPYC).", "Together these used 24 vCPU-minutes."]}}